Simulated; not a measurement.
{"formula": "PaU2O8", "space_group": "Pmma", "property": "refractive index and optical absorption", "method": {"name": "r²SCAN by independent particles, moved to HSE06's gap, without excitons, local fields, phonons or spin–orbit coupling", "program": "dft", "known_error": "In our test on PbTe, whose gap spin–orbit coupling nearly closes, this method falsely made it a solar cell of 28% efficiency."}, "notes": ["Spin–orbit coupling, which is left out, splits a partly filled f shell, and may change the gap and this spectrum markedly.", "The onsets share the error of HSE06's gap. We have no test on such magnets, and in our tests on four magnetic dioxides of actinides HSE06 missed the measured gap by 0.3 eV on average.", "The remaining notes are on the crystal's structure and ground state.", "Few compounds of Pa have been made, so a missing competing phase is likelier than usual.", "A partly filled 5f shell has several states in r²SCAN, and a calculation can end in one that is up to 0.1 eV per atom above the lowest, with another gap and another ranking of the magnetic orders.", "The ground state's moments on uranium are the spins alone, without the orbital moments that spin–orbit coupling brings. The real moments on uranium, and their order, may be quite different, or they may vanish.", "r²SCAN puts the filled 5f levels of uranium too high and the empty ones too low, so the real gap may be much wider than r²SCAN's, as it was by 1.5 to 2 eV in our tests of three dioxides.", "The ground state's band edges weren't searched for again with spin–orbit coupling, so its gap with that may be too wide. The ground state's two gaps alone don't show whether spin–orbit coupling has inverted the bands.", "With spin–orbit coupling a gap in r²SCAN is usually too narrow, unless the bands are inverted, so it needn't be nearer the real one than the gap without.", "r²SCAN can choose the wrong magnetic order, or give one to a crystal that really has none."], "caution": "Some of these results are doubtful; see the notes after them.", "structure": {"cell": {"a": 7.145, "b": 4.159, "c": 11.478}, "sites": [["Pa", "2e", 0.25, 0, 0.0666], ["U", "2e", 0.25, 0, 0.4305], ["U", "2e", 0.25, 0, 0.7481], ["O", "2e", 0.25, 0, 0.2521], ["O", "2f", 0.25, 0.5, 0.0607], ["O", "2f", 0.25, 0.5, 0.4357], ["O", "2f", 0.25, 0.5, 0.7494], ["O", "4i", 0.0695, 0, 0.8923], ["O", "4i", 0.0696, 0, 0.6064]], "relaxed_in": "r²SCAN", "starting_structure": "a guess, made by putting other elements into another crystal's structure, and relaxing or resizing it with learned potentials"}, "values": {"refractive_index_at_long_wavelengths": 2.14, "electronic_permittivity": 4.58, "refractive_index_at_589_nm": 2.23, "refractive_index_at_589_nm_by_polarisation": {"along a": 2.13, "along b": 2.23, "along c": 2.32}, "birefringence_at_long_wavelengths": 0.176, "birefringence_at_589_nm": 0.19, "abbe_number": null, "onset_of_direct_absorption_at_1_per_μm_eV": 2.57, "onset_above_band_gap_eV": 0.0, "onset_of_direct_absorption_at_10_per_μm_eV": 2.59, "direct_absorption_at_589_nm_per_μm": 0, "efficiency_of_an_ideal_solar_cell_0.5_μm_thick_by_direct_absorption_percent": 6.3}, "ground_state": {"method": "r²SCAN", "program": "dft", "energy_above_hull_meV_per_atom": 0, "magnetic_order": "antiferromagnetic"}, "notes_on_the_results": {"notes": ["Spin–orbit coupling takes much of r²SCAN's gap, so this spectrum, which lacks it, may be far from the real one.", "Every transition is moved up by 2.19 eV, which makes the least direct gap 2.57 eV, as in HSE06. That is also its band gap.", "The transition across r²SCAN's least direct gap is forbidden or nearly so: its Kane energy 2|p|²/m is under 0.01 eV. The first transition at that point whose mean Kane energy is 1 eV or more lies 2.71 eV higher. But absorption is strong just above that gap, so the transition across the least direct gap doesn't describe the edge.", "Some polarisation reaches 1 per μm at 2.57 eV, and each has done so by 2.76 eV. But they don't all reach it at once until 4.83 eV. By axis, it is first reached at 2.57 eV along a, 2.76 eV along b and 2.57 eV along c.", "Up to 10 eV, the mean ε₂, smoothed by 0.1 eV, has peaks of 1.3 at 3.2 eV and 5.6 at 6.5 eV.", "The mean index rises by 0.2953 from 656 to 486 nm, for an Abbe number of 4.2, which doesn't count, since the crystal absorbs at or near those wavelengths.", "Sunlight (AM1.5G) offers 5.4 mA/cm² above the band gap of 2.57 eV, of which a film 500 nm thick on a mirror, with no reflection at its front, absorbs 3.0. With only the radiative loss of a perfect absorber with that gap, a film's efficiency would be 6.3%. That is as uncertain as the absorption near the edge.", "The shift exceeds the gap that it corrects, so the strength of the absorption near the edge is uncertain. Where that absorption is strong, the index is uncertain too, even at long wavelengths. In a magnet one shift for all transitions is crude, and those within an ion's own shell, which colour many such crystals, are missing. With Pa and uranium, spin–orbit coupling could lower the edge by anything from almost nothing to about 1.2 eV, and no value from this spectrum is corrected for that. If p, d or f levels of Pa and uranium form a band edge, spin–orbit coupling mixes them, which can brighten a weak or forbidden transition, though not one that parity forbids, and can shrink the spread between polarisations. r²SCAN misplaces the f levels of Pa and uranium, so the transitions from or to them are unreliable."]}, "run_times": {"this_property": ["HSE06 single point with band energies, 2 runs (44 atoms, 15 k-points, bands at 5 k-points, spin-polarised): 8.2 to 14 min each on 32 vCPUs.", "PBEsol+U single point, 2 runs (44 atoms, 6 k-points, spin-polarised): 60 to 61 s each on 4 vCPUs (AMD EPYC).", "PBEsol+U search for the lowest filling of the orbitals (44 atoms, 6 k-points, spin-polarised, light settings): 2.8 min on 16 vCPUs (AMD EPYC).", "r²SCAN single point with independent-particle optics, 2 runs (44 atoms, 64 k-points, spin-polarised): 65 s (1 k-point for the optics, 195 empty bands) and 50 min (285 empty bands, k·p interpolation between the k-points) on 16 vCPUs (AMD EPYC).", "Together these used 26 vCPU-hours."]}}